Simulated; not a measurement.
{"property": "binding of a point defect to a dislocation", "host": "GaSb", "host_structure": "zinc-blende", "dislocation": "30° Shockley partial", "burgers_vector": "1/6⟨112⟩, 2.50 Å long", "line": "⟨110⟩", "glide_plane": "{111}", "core": "Sb core", "form": "glide set, with its core atoms paired along the line", "defect": "interstitial H", "series": ["Interstitials at the 30° Shockley partial (Sb core) in GaSb, by defect", "Interstitial H at the dislocations of GaSb, by dislocation"], "definition": "The defect's energy in the perfect crystal less that at its best place found at the core, each over the same cell without it, so that a positive value means attraction. The defect is defined by the atoms added and removed, and may take any shape. The main value has the Fermi level at the middle of each method's own gap, and on each side the charge that HSE06 makes stable there, among those found. The cores' own bands keep their filling.", "cell": "A periodic cell of 576 atoms, 17.3 Å long along the line, has two straight dislocations of opposite sign, joined by a ribbon of intrinsic stacking fault. Each lies 21 Å from the nearest other, and the cell was strained to cancel its mean stress, except along the line. The two cores are chemically unlike, and can carry opposite charges, which shifts each one's electrostatic potential. One dislocation takes the defect.", "method": "Plane-wave PAW DFT in our DFT code, at 0 K, with no vibrations or spin–orbit coupling. Every run has a cutoff of 330 eV (the middle of its fade, and below the program's default for many elements), with our DFT code's larger frozen core for Sb, and Gaussian smearing of 0.01 eV. r²SCAN relaxed the structures, at its own lattice. The values in HSE06 and a dielectric-dependent r²SCAN hybrid (6.4% exact exchange, which is 1/ε∞ in r²SCAN) are single points on those. Each supercell's energy follows our DFT code's search for lower electronic states, magnetic ones included. The reference is a perfect supercell of 576 atoms with the same length along the line. Forces are under 0.02 eV/Å, at the k-point (¼, ¼, ¼). Charged cells have Kumagai and Oba's correction, with r²SCAN's static permittivity (a mean of 16.8), and the two cells are aligned by the potential at the atoms farthest from the cores. A charge counts only where our own test finds its carriers bound to the defect, and not spread through the cell or along a core. A carrier that only a hybrid's own relaxation would trap is missed.", "search": "At the core the learned potential PET-MAD made 96 relaxations, from unlike hollows and other places and from random leaps. At each charge of the main search another learned potential relaxed 76 starts. DFT relaxed 20 structures: the lowest of those, and at other charges its own lowest and some with a bond opened. The perfect crystal was searched likewise, with 7 in DFT.", "known_errors": "This kind of calculation missed its small check against measurements. In Si, r²SCAN binds neutral O 44% and neutral B 90% more strongly than measured, and neutral Au 53% more weakly, though measurements average over sites. A weaker check of sites, mostly against images of nitride alloys, passed with 9 of 10: in eight cases in GaN, AlN and diamond (four from one experiment) r²SCAN puts the solute on the observed side of the core, as its size alone would, and in GaN it picks the dislocation that gathers more Al, but not the one that gathers more Mg. Binding energies in other hosts, and the charge levels, are unchecked. In 15 repeats, a cell with 1.8 times the atoms changed r²SCAN's binding by 0.025 eV (3%) on average, and by up to 0.08 eV (20%) for a charged dopant in GaAs. In 5, a longer line changed it by 0.016 eV (1%) on average. In 29 random cases, two searches from different seeds, one twice as wide and neither with exchanges of atoms, gave main values within 0.05 eV in 25. For a vacancy and an interstitial in SiC they differed by 0.6 and 0.7 eV (19 and 66%). In 6 cases the energy at some charge differed by over 0.1 eV, so the other charges and the levels are less sure. On 67 bindings in 14 semiconductors, r²SCAN in VASP differed by 0.024 eV (2%) on average, and at most by 0.18 eV (43%), for Cu in InP. That leaves out five in which VASP ended in another spin state, and those in which it gave no value. In 58 tests of r²SCAN, PBEsol and RPBE on small cells, these settings gave forces within 0.5% of those at 600 eV with the default cores.", "doubts": ["A charged defect's binding here includes the electrostatic potential of a charged line, which depends on the distance to the other core, and in a real crystal on its screening.", "Some of these results are doubtful; see the notes after them."], "charge": {"at_the_core": -1, "in_the_perfect_crystal": 1}, "binding_energy_eV": {"r²SCAN": 0.95, "HSE06": 0.94, "dielectric-dependent r²SCAN hybrid": 0.99}, "agreement": "All find attraction. They span 0.05 eV, or 5% of their mean size.", "by_charge": {"+3": {"r²SCAN at the core": "leaves holes in a band", "r²SCAN in the perfect crystal": "not calculated"}, "+1": {"r²SCAN at the core": "1 Sb + 1 Ga at 1.80–1.94 Å, 0.0 μB, and metastable, as freeing carriers to a band gains 0.40 eV", "r²SCAN in the perfect crystal": "1 Sb + 1 Ga at 1.77–1.79 Å, 0.0 μB"}, "0": {"r²SCAN at the core": "1 Ga at 1.64 Å, 1.0 μB, and metastable, as freeing carriers to a band gains 0.59 eV", "r²SCAN in the perfect crystal": "1 Ga + 1 Sb at 1.64–1.98 Å, 1.0 μB, and metastable, as freeing carriers to a band gains 0.15 eV"}, "−1": {"r²SCAN at the core": "1 Sb at 1.74 Å, 0.0 μB", "r²SCAN in the perfect crystal": "1 Ga at 1.61 Å, 0.0 μB", "binding_eV": {"r²SCAN": 1.15, "HSE06": 1.15}}, "−3": {"r²SCAN at the core": "leaves electrons in a band", "r²SCAN in the perfect crystal": "not calculated"}}, "charge_levels": {"about": "Transitions between the charges that count, in eV above the perfect crystal's valence edge, so with no shallow, hydrogen-like ones. HSE06 has only the charges that r²SCAN makes stable in or near its gap, at the core or in the crystal. The core's are given only within the window in which the clean core stays neutral, as judged by the clean array's bands and by opening a bond to trap two carriers.", "r²SCAN": {"crystal's_gap": 0.42, "in_the_perfect_crystal": {"+1/−1": 0.31}, "window": [0.09, 0.36], "at_the_core": "none found", "binding_eV_with_the_Fermi_level_at_the_window's_ends": [0.71, 1.15]}, "HSE06": {"crystal's_gap": 0.78, "in_the_perfect_crystal": {"+1/−1": 0.49}, "window": [0.1, 0.65], "at_the_core": "none found", "binding_eV_with_the_Fermi_level_at_the_window's_ends": [0.36, 1.15]}}, "structures_in_r²SCAN": {"about": "Of the main states. Atoms are given in Å from the guest, with z along the line, and at the core y normal to {111}. The crystal's nearest neighbours are 2.66 Å apart. An interstitial's clean site is the six nearest atoms of the clean cell. A Löwdin charge depends on its basis, and suits only a comparison of the two places.", "clean_core": {"period_ang": 8.67, "in_8.67_ang_of_line": {"rings_of_3_4_5_or_7_atoms": {"5": 3}, "atoms_without_their_four_usual_neighbours": {"Sb bonded to 3 Ga and 1 Sb": 2}}, "shortest_and_longest_bonds_ang": {"Ga–Sb": [2.61, 2.76], "Sb–Sb": [2.93, 2.93]}, "least_and_greatest_bond_angle_deg": [92, 123]}, "at_the_core": {"ang_from_the_core's_middle": 1.2, "side": "the extra half-plane's (compressed)", "clean_site's_Voronoi_volume_percent_over_the_crystal's": 5.7, "electron's_potential_energy_at_the_clean_site_over_the_far_atoms'_eV": -0.24, "nearest_atoms": "1 Sb at 1.74 Å", "host_atoms_that_moved_over_0.3_bonds": 1, "Lowdin_charge_e": -0.1, "moment_added_to_the_cell_muB": 0.0, "charge_correction_eV": 0.04, "atoms": ["H 0.00 0.00 0.00", "Sb 0.28 -0.02 1.71", "Ga -1.94 1.08 -2.05", "Sb 0.34 -0.03 -3.05", "Sb -3.21 0.20 0.15", "Ga 2.67 1.09 1.58", "Ga 0.31 -2.64 1.97", "Ga -2.02 1.09 2.43", "Ga 0.32 -2.62 -2.47", "Sb 1.54 -3.42 -0.27", "Sb 3.86 0.17 -0.61", "Ga 2.71 1.08 -2.83", "Ga -3.37 -2.47 0.02", "Sb -1.58 3.70 -1.53", "Sb 2.33 3.70 1.10", "Sb -2.19 -3.42 2.17", "Sb -2.18 -3.41 -2.19", "Ga 4.00 -2.48 -0.46", "Ga 0.99 4.53 -1.16"]}, "in_the_perfect_crystal": {"nearest_atoms": "1 Sb + 1 Ga at 1.77–1.79 Å", "host_atoms_that_moved_over_0.3_bonds": 0, "Lowdin_charge_e": -0.09, "moment_added_to_the_cell_muB": 0.0, "charge_correction_eV": 0.04, "atoms": ["H 0.00 0.00 0.00", "Sb -1.67 -0.59 0.00", "Ga 1.69 0.60 0.00", "Sb 2.55 -0.47 -2.23", "Sb 1.26 3.18 0.00", "Sb 2.55 -0.47 2.23", "Ga -2.61 0.47 -2.26", "Ga -2.61 0.47 2.27", "Ga -1.30 -3.23 0.00", "Ga 1.23 0.46 -4.36", "Ga 1.23 0.46 4.36", "Ga -0.02 3.99 -2.20", "Ga 2.50 -3.13 -2.16", "Ga 2.50 -3.13 2.16", "Ga -0.02 3.99 2.20", "Sb -1.27 -0.46 -4.35", "Sb -1.27 -0.46 4.35", "Sb -2.53 3.11 -2.17", "Sb -2.53 3.11 2.17", "Sb -0.02 -4.00 -2.18", "Sb -0.02 -4.00 2.19"]}}, "notes_on_the_results": {"doubts": ["Our DFT code warned of gap_may_close in HSE06 and the dielectric-dependent r²SCAN hybrid."]}, "run_times": ["r²SCAN relaxation of the host alone in the dipole's cell, with a search for lower electronic states, in our DFT code (576 atoms): 65 s on one H100.", "a search of a defect's sites and shapes, with the learned potential PET-MAD, 2 runs (576 atoms): 238 to 332 s each on 16 vCPUs (AMD EPYC).", "r²SCAN relaxation of the defect in the dipole's cell, with a search for lower electronic states, in our DFT code, 20 runs (577 atoms): 64 to 130 s each on one H100.", "relaxations with a learned potential, and not DFT, 10 runs (577 atoms): 12 to 33 s each on one shared H100.", "r²SCAN relaxation of the host after the guest has left, in the dipole's cell, with a search for lower electronic states, in our DFT code (576 atoms): 77 s on one H100.", "HSE06 single point of the defect in the dipole's cell, with a search for lower electronic states, in our DFT code, 2 runs (577 atoms): 143 to 152 s each on one H100.", "HSE06 single point of the host alone in the dipole's cell, with a search for lower electronic states, in our DFT code (576 atoms): 136 s on one H100.", "r²SCAN relaxation of carriers that the clean core traps, in the dipole's cell, with a search for lower electronic states, in our DFT code, 2 runs (576 atoms): 65 to 72 s each on one H100.", "HSE06 single point of carriers that the clean core traps, in the dipole's cell, with a search for lower electronic states, in our DFT code (576 atoms): 144 s on one H100.", "dielectric-dependent r²SCAN hybrid single point of the defect in the dipole's cell, with a search for lower electronic states, in our DFT code (577 atoms): 183 s on one H100.", "dielectric-dependent r²SCAN hybrid single point of the host alone in the dipole's cell, with a search for lower electronic states, in our DFT code (576 atoms): 178 s on one H100.", "r²SCAN relaxation of the host alone in the perfect supercell, with a search for lower electronic states, in our DFT code (576 atoms): 57 s on one H100.", "r²SCAN relaxation of the defect in the perfect supercell, with a search for lower electronic states, in our DFT code, 7 runs (577 atoms): 61 to 127 s each on one H100.", "HSE06 single point of the defect in the perfect supercell, with a search for lower electronic states, in our DFT code, 2 runs (577 atoms): 146 to 147 s each on one H100.", "HSE06 single point of the host alone in the perfect supercell, with a search for lower electronic states, in our DFT code (576 atoms): 136 s on one H100.", "dielectric-dependent r²SCAN hybrid single point of the defect in the perfect supercell, with a search for lower electronic states, in our DFT code (577 atoms): 183 s on one H100.", "dielectric-dependent r²SCAN hybrid single point of the host alone in the perfect supercell, with a search for lower electronic states, in our DFT code (576 atoms): 161 s on one H100."]}